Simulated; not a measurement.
{"formula": "Ta2Ni3S8", "space_group": "Pbam", "property": "self-trapping of a carrier as a small polaron", "of": {"carrier": "hole"}, "method": {"name": "r²SCAN supercell at one k-point, searched from several distortions in PBEsol, with the carrier's self-interaction avoided by taking its energy from an orbital of the distorted, neutral cell and its forces from a run with a twentieth of it", "program": "VASP 6.6.1, with our DFT code for the permittivities", "known_error": "In 34 cases in oxides and halides, of which only three were free holes, it agreed with measurement on whether a carrier traps itself."}, "notes": ["Only a few of the crystal's bonds and sites were distorted, so a trap elsewhere isn't ruled out.", "The values leave out spin–orbit coupling."], "structure": {"cell": {"a": 10.36, "b": 14.264, "c": 3.327}, "sites": [["Ni", "2a", 0, 0, 0], ["Ni", "4g", 0.1484, 0.2681, 0], ["Ta", "4h", 0.1888, 0.8742, 0.5], ["S", "4g", 0.015, 0.8455, 0], ["S", "4g", 0.2122, -0.0002, 0], ["S", "4h", 0.0788, 0.3604, 0.5], ["S", "4h", 0.2321, 0.7086, 0.5]], "relaxed_in": "r²SCAN", "starting_structure": "a measured one from the Crystallography Open Database"}, "values": {"trapping_energy_eV": 0.0}, "ground_state": {"method": "r²SCAN", "program": "our DFT code", "energy_above_hull_meV_per_atom": 0, "magnetic_order": "none"}, "notes_on_the_results": {"notes": ["The supercell has 78 atoms, and its images lie 10.0 Å apart. In that cell, at one mean-value k-point, away from Γ, VASP relaxed seven starting distortions with PBEsol, in which none bound the hole, and then the likeliest of them with r²SCAN. In r²SCAN, at that k-point, the undistorted cell's highest filled orbital is 47% on S, 37% on Ni and 16% on Ta, counting only what lies within spheres about the atoms.", "No self-trapped hole was found. From the likeliest starting structure it spread too far to count as localised in both functionals, even when the forces that it exerts on the atoms were artificially increased. So the trapping energy is given as 0. A large polaron, wider than the cell, isn't ruled out.", "A starting distortion around a single atom was calculated for Ni and S, and for no other element. A lower state may have been missed, since the starting structures covered two of the four sites of S. The ions of Ni are kept low-spin, and the method hasn't been tested on them.", "The remaining notes are on the crystal's structure and ground state.", "At its size, the gap in r²SCAN is typically 20 to 40% too narrow, by our tests, and can be under half the real one."]}, "run_times": {"this_property": ["Our DFT code, r²SCAN DFPT Γ-point phonons, permittivity and Born charges with their ground state (26 atoms, 60 k-points, 144-point k-mesh for the density and further k-points of its own for the field's response): 17 s on one H100 GPU."]}}